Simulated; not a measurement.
{"property": "migration barrier of a dopant or an impurity", "host": "BeO", "host_structure": "wurtzite", "guest": "Pt", "defect": "interstitial Pt", "charge": 0, "unpaired_electrons": 0, "choice_of_charge": "A rough first look in r²SCAN tried the charges +2, +1 and 0. This one was taken as the lowest of those over part of the gap. It needn't be the stable one at a given Fermi level.", "definition": "The highest point of the lowest path that was found on which the guest can travel without end in at least one direction, counted from the defect's lowest form (a form is a relaxed local minimum), at a fixed charge and spin. As for diffusion in equilibrium, the path needn't pass through that form, though a guest that starts there has to get out of it first. The guest may take a host atom's site while that atom stays beside it (within 3.3 Å for the lowest form, unless the path has a lower one, and about 4.6 Å on the way, or 0.3 Å more in the larger cell). It leaves out the energy to form the defect, and any trapping at others.", "method": "Plane-wave PAW DFT in our DFT code, on the host's r²SCAN lattice, with the supercell fixed and all atoms free. Forms were relaxed from many starts and joined by climbing-image elastic bands, in r²SCAN at 420 eV, in 144 sites with one mean-value k-point. The search then went on from its low forms and hops in 432 sites with the Γ point. In all it took 96 relaxations and 87 bands in r²SCAN. r²SCAN's barrier is from single points on the deciding structures, at 520 eV with one mean-value k-point. HSE06's adds to each of those the change from r²SCAN to HSE06 in the 144-site cell, where both relaxed the forms and the bands. HSE06 had no search of its own. The barrier has no spin polarisation. Single points at 420 eV, with the searches' k-points, then tested the lowest form and the highest saddle against r²SCAN's triplet and, if that lay under 2.5 eV above, against a start with opposite spins. Warnings about magnetism can come from those. There is no zero-point, thermal, spin–orbit or added dispersion term.", "known_errors": "Against measured barriers of interstitials, r²SCAN missed 13 in covalent semiconductors, mostly silicon, by 0.11 eV on average (at worst 0.75 too low); 5 of H, Li and He in TiO₂, SnO₂ and In₂O₃ by 0.42 eV on average (at worst 1.15 too low); and 10 loosely measured ones, most in nitrides, by 0.43 eV on average (at worst 1.15 too low). HSE06 did about as well. None was of a halogen or in HfO₂, ZrO₂ or Al₂O₃, and a measured barrier can include trapping or be along a harder direction. The search can miss a lower form or path. A second one, with other random starts and twice the effort, moved 3 of 97 barriers by over 0.1 eV. VASP, on the same structures, came within 0.02 eV of 18 r²SCAN barriers of closed-shell defects in hosts with a gap, on average, and 0.11 at worst.", "migration_barrier_eV": {"r2SCAN": 1.18, "HSE06": 1.16}, "r2SCAN_barrier_is_for_travel": "within the (0 0 1) plane", "directions": {"about": "These are r²SCAN's as relaxed, and those by extent count from form A. Directions and planes are in the conventional cell, and stand for their equivalents, which together may span more dimensions than one path does. All but the lowest had a lighter search, and so are upper bounds.", "r2SCAN_barriers_by_extent_of_travel_eV": {"within the (0 0 1) plane": 1.18, "in all three dimensions": 1.36}}, "path": {"about": "Structures and energies here are r²SCAN's as relaxed, before the final single points, and energies count from form A. A letter stands for all of a form's copies by symmetry, and a hop may be taken either way. Up to five of the lowest forms are listed, with those on the path. Other atoms than those named may lie well off their sites.", "forms": {"A": {"r2SCAN_energy_eV": 0.0, "is": "Pt 0.9 Å from a site of Be, with a displaced Be atom 2.0 Å from it. Nearest to the guest are 2 O at 1.90 to 1.98 Å and 2 Be at 2.01 to 2.12 Å."}, "B": {"r2SCAN_energy_eV": 0.23, "is": "Pt between the sites. Nearest to the guest are 2 O at 1.92 Å, 1 Be at 1.92 Å, 4 Be at 2.23 to 2.29 Å and 1 O at 2.38 Å."}, "C": {"r2SCAN_energy_eV": 0.4, "is": "Pt between the sites, with a displaced Be atom 2.0 Å from it. Nearest to the guest are 2 O at 1.91 to 1.93 Å and 4 Be at 1.98 to 2.27 Å."}, "D": {"r2SCAN_energy_eV": 0.69, "is": "Pt 0.6 Å from a site of Be, with a displaced Be atom 2.0 Å from it. Nearest to the guest are 2 O at 1.96 Å, 1 Be at 1.98 Å, 2 O at 2.30 to 2.45 Å and 4 Be at 2.35 to 2.39 Å."}, "E": {"r2SCAN_energy_eV": 0.82, "is": "Pt 0.5 Å from a site of Be, with a displaced Be atom 2.0 Å from it. Nearest to the guest are 2 O at 1.98 to 1.99 Å, 1 Be at 2.03 Å, 2 O at 2.24 to 2.37 Å and 2 Be at 2.29 to 2.39 Å."}}, "hops": [{"hop": 1, "between": ["A", "C"], "largest_moves": "Be by 1.1 Å", "r2SCAN_energies_along_it_eV": [0.0, 0.12, 0.3, 0.51, 0.4]}, {"hop": 2, "between": ["B", "C"], "largest_moves": "Pt by 1.4 Å", "r2SCAN_energies_along_it_eV": [0.23, 0.51, 1.16, 0.67, 0.4]}, {"hop": 3, "between": ["A", "A"], "largest_moves": "Pt by 1.0 Å and Be by 0.9 Å", "r2SCAN_energies_along_it_eV": [0.0, 0.48, 1.18, 0.28, 0.0], "is_the_highest": true, "its_moments_or_occupations_change_on_the_way": true}], "a_sequence_of_hops_that_repeats": [1, 2, 2, 1, 3], "at_the_highest_saddle": "Nearest to the guest are 1 O at 1.93 Å, 1 Be at 1.98 Å, 2 O at 2.17 Å and 3 Be at 2.20 to 2.41 Å."}, "r2SCAN_as_relaxed_by_sites_in_the_supercell_eV": {"144": 1.27, "432": 1.18, "144, for the larger cell's form and saddle": 1.15}, "structures": {"about": "The cells are the host's r²SCAN ones. The atoms are those within 4.5 Å of the guest, in Å from it, as r²SCAN relaxed them. The saddle needn't lie beside the lowest form.", "space_group": "P6_3mc (186)", "conventional_cell_ang": [[2.69, 0.0, 0.0], [-1.345, 2.33, 0.0], [0.0, 0.0, 4.37]], "supercell_ang": [[0.0, 13.979, 0.0], [-12.106, 6.99, 0.0], [0.0, 0.0, 17.479]], "lowest_form": ["Pt 0.00 0.00 0.00", "O 0.89 -0.52 1.60", "O -1.18 0.68 -1.44", "Be 0.93 -0.54 -1.70", "Be -1.24 0.72 1.57", "Be -0.92 2.13 -0.74", "Be -2.31 -0.27 -0.74", "O -2.40 -0.26 0.97", "O -0.97 2.21 0.97", "O 0.61 -2.07 -1.48", "O 2.10 0.51 -1.48", "Be 2.03 0.51 1.58", "Be 0.57 -2.01 1.58", "Be -0.81 -2.59 -0.74", "Be 1.83 2.00 -0.74", "O 1.86 2.04 0.93", "O -0.84 -2.63 0.93", "O 0.49 2.81 -1.29", "O -2.19 -1.83 -1.29", "Be -0.94 0.54 -2.99", "Be -2.21 -1.83 1.47", "Be 0.48 2.83 1.47", "O -0.92 0.53 3.11", "O 0.54 -0.31 -3.33", "Be 1.91 -2.71 -0.75", "Be 3.30 -0.30 -0.75", "Be 0.54 -0.31 3.35", "O 3.29 -0.28 0.89", "O 1.89 -2.71 0.89", "Be 0.51 -2.05 -3.08", "Be 2.03 0.58 -3.08", "O 1.98 0.58 3.23", "O 0.49 -2.01 3.23", "O -2.25 2.90 -1.27", "O -3.64 0.50 -1.27", "O 3.22 -1.86 -1.30", "Be 3.19 -1.84 1.45", "Be -3.68 0.52 1.48", "Be -2.29 2.93 1.48", "Be -2.20 -1.84 -2.94", "Be 0.50 2.83 -2.94", "O -0.85 2.07 -3.50", "O -2.22 -0.30 -3.50", "Be -3.58 2.06 -0.73", "O 0.50 2.82 3.12", "O -2.19 -1.84 3.12", "O -3.59 2.07 0.93", "Be -2.22 -0.29 3.67", "Be -0.86 2.07 3.67", "O -0.84 -4.18 -1.27", "O 3.19 2.82 -1.27", "Be 0.50 4.37 -0.74", "Be -3.54 -2.62 -0.74", "O -0.88 -2.66 -3.51", "O 1.86 2.09 -3.51", "O -3.54 -2.62 0.92", "O 0.49 4.38 0.92"], "highest_saddle": ["Pt 0.00 0.00 0.00", "O -0.52 -0.50 1.79", "Be -0.96 -0.09 -1.72", "O 1.19 -1.20 -1.36", "O -0.54 1.52 -1.46", "Be -0.46 1.44 1.60", "Be 0.97 -1.16 1.71", "Be 0.94 2.12 -0.64", "Be 2.32 -0.28 -0.65", "O 2.33 -0.27 1.06", "O 0.95 2.19 1.04", "O -2.06 -1.13 -1.43", "Be -1.92 -1.13 1.68", "Be 0.94 -2.60 -0.66", "O 2.26 1.31 -1.22", "Be -1.84 2.13 -0.67", "O -1.82 2.13 1.00", "O 0.93 -2.64 1.02", "Be 2.27 1.31 1.56", "Be -1.82 -2.59 -0.68", "Be 1.00 -1.10 -2.90", "Be -3.22 -0.27 -0.66", "O -3.16 -0.27 0.99", "O -1.83 -2.61 0.98", "O -0.52 -0.25 -3.29", "Be -0.45 1.48 -3.04", "O -0.45 1.39 3.24", "O -0.46 -3.34 -1.21", "Be -0.46 -0.28 3.56", "O -3.15 1.29 -1.22", "O 1.03 -1.10 3.33", "Be -0.46 -3.35 1.54", "Be -3.14 1.29 1.54", "Be -2.03 -1.18 -3.03", "Be 2.26 1.31 -2.87", "O 0.90 3.66 -1.20", "O 3.67 -1.03 -1.19", "O -1.96 -1.12 3.34", "Be 3.64 -1.04 1.56", "O 2.26 -0.23 -3.43", "Be 0.91 3.70 1.56", "O 2.25 1.30 3.21", "O 0.93 2.12 -3.45", "Be 3.60 2.08 -0.65", "O 2.27 -3.42 -1.19", "O -1.83 3.67 -1.20", "O 3.60 2.08 1.00", "Be 2.27 -3.39 1.55", "Be -1.81 3.67 1.54", "Be 0.91 2.10 3.75", "O 0.88 -2.62 -3.43", "Be 2.30 -0.26 3.78", "Be -0.46 -3.38 -2.86", "O -1.86 2.12 -3.46", "Be 3.60 -2.60 -0.65", "Be -0.46 4.42 -0.65", "Be -3.19 1.32 -2.89"]}, "warnings_in_any_run_including_those_set_aside": {"cutoff_below_recommended": "The cutoff of 420 eV is below the recommended 500 eV.", "changed_orbitals": "An atom's p, d or f electrons moved to other orbitals or atoms between two SCF runs.", "neb_electronic_states": "The barrier may be based on energies from two different electronic states.", "neb_end_point": "The last end point is at least 0.039 eV higher than another geometry on the same side of the energy maximum, so the barrier from this end point is underestimated."}, "run_times": ["a first look at one charge, with several r²SCAN relaxations side by side, in our DFT code (145 atoms): 282 s on 16 vCPUs (AMD EPYC).", "a stretch of the search, which is many r²SCAN relaxations and elastic bands, in our DFT code, 4 runs (145 to 433 atoms): 315 to 6,310 s each on 16 vCPUs (AMD EPYC, Intel Xeon).", "r²SCAN single point, in our DFT code, 2 runs (145 atoms): 14 to 23 s each on 16 vCPUs (AMD EPYC).", "r²SCAN single point, at the higher cutoff and on the finer mesh, in our DFT code, 6 runs (433 atoms): 72 to 98 s each on 16 vCPUs (AMD EPYC).", "relaxations in r²SCAN and then in HSE06, in our DFT code (145 atoms): 82 s on 16 vCPUs (AMD EPYC).", "elastic bands in r²SCAN and then in HSE06, with their ends' relaxations, in our DFT code, 5 runs (145 atoms): 226 to 502 s each on 16 vCPUs (AMD EPYC).", "HSE06 single point, in our DFT code (145 atoms): 54 s on 16 vCPUs (AMD EPYC).", "r²SCAN single points that test a closed shell against spin-polarised states, in our DFT code, 3 runs (145 to 433 atoms): 47 to 190 s each on 16 vCPUs (AMD EPYC)."]}